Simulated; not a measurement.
{"step": "SiI* → I* + Si*", "face": "C54-TiSi₂(111)", "about": "Part of a network of reactions for the thermal atomic layer deposition of TiSi2 on itself. The slab was cut from the crystal at rev-vdW-DF2's lattice (a = 4.805, b = 8.267, c = 8.541 Å), and is 6.9 Å thick, with its lowest 42% of atoms held and Si outermost. In rev-vdW-DF2 it had the lowest surface energy of 26 endings of 9 low-index faces that aren't polar, each in its smallest cell, at chemical potentials midway between those of the film's equilibria with its two neighbouring solids. In rev-vdW-DF2's tests of this slab with Cl, CO and an adatom, a finer k-mesh than the energies' moved an energy of adsorption by up to 0.01 eV (1.1%), a wider cell (where the site was the same) by 0.006 eV (0.5%), and more held layers by 0.04 eV (3.5%), where the percentages are of those energies' mean size. The film is taken to be this form of the crystal, though it may grow in another, or be amorphous.", "method": "Plane-wave PAW DFT in our DFT code. rev-vdW-DF2 made the structures and vibrations, from starts that learned potentials proposed, and r²SCAN+rVV10, optB88-vdW and RPBE are single points on those structures. optB88-vdW is close kin to rev-vdW-DF2, so their agreement shows little, and RPBE has no dispersion, so it binds large fragments too weakly. A star marks what is adsorbed. Each fragment is alone in its cell on a clean face, where a film that grows is crowded and rough. Energies are electronic, with no zero-point energy unless they say so. The slab is Ti24Si48, with its lowest 30 atoms held, in a cell of 1.36 nm² by 22.5 Å, with a dipole correction. Its k-mesh is 2×2 shifted for structures and 3×3 for energies, which are extrapolated from a Gaussian smearing of 0.2 eV. Each energy had a search for lower electronic states. rev-vdW-DF2's also tested for a magnet, and the other methods have spin only where it found one. Wavenumbers are with the slab held still, so by the reduced mass the stretch of a bond to one of its atoms is too low, by up to about half where that atom is much the lighter. Reactants and products are each at their lowest found, and apart, from runs that aren't among those timed here. Atoms count as bonded within 1.22 times the sum of their covalent radii plus 0.1 Å, and hollows of different stacking aren't told apart.", "search": "The learned potential PET-MAD began 18 scans and 40 guesses with the bonds half made, and refined the lowest, which it also tried at 24 other places. Another learned potential climbed from 32 copies of the lowest tops. DFT tried 3 of the lowest paths, and a lower one may exist. Moves between sites and conformers are taken to be faster than the step. One calculator jumped between all these structures, which is the likely cause of any warning on its trajectory's energy.", "known_errors": ["Against 15 barriers of small molecules on Ru, Rh, Ir and NiAl, derived from measurements (three are those of functionals that match molecular beams, one of them RPBE), the mean absolute error was 0.41 eV (46% of the mean size) in rev-vdW-DF2, 0.50 (55%) in r²SCAN+rVV10, 0.35 (39%) in optB88-vdW and 0.16 (18%) in RPBE. On average rev-vdW-DF2 put the 7 from the gas 0.56 eV (77%) too low, the 5 splittings on the surface 0.29 eV (31%) too low and the 3 recombinations 0.28 eV (22%) too high. In rev-vdW-DF2, 29 differences between them of over 0.2 eV (0.87 on average) were 58% off, and 86% had the right sign. So rev-vdW-DF2 missed our pass mark (0.2 eV and 25%, with differences under 50% off and 85% right in sign). RPBE met it. Trends between faces are barely tested. No measured case had a halogen, a precursor or a large ligand, or was on Mo or a silicide.", "A random 162 steps were searched again on PET-MAD alone, about three times as hard and from another seed. In rev-vdW-DF2 its top was over 0.1 eV lower (about 14% of a typical barrier) in 24, and that much higher in 11. Only 10 of the lower ones were converged saddles that lead to the products, and those were at most 0.5 eV lower.", "As a test of the program alone, VASP made r²SCAN+rVV10 single points on the same structures for 1099 steps of smaller fragments without spin. Its barriers differed from our DFT code's by a mean 0.004 eV (0.6% of their mean size), and by at most 0.03."], "outcome": "The top is a saddle that was converged on DFT's forces, with a negative curvature along its mode. DFT relaxations from its two sides gave the structures before and after it. Those could stop at 0.05 eV/Å, so either may be a shelf and no true minimum. The saddle's mode hardly changes the reacting Si–I distance, so it's mainly another motion, such as a turn, a slide or an approach to the slab.", "top_above_the_reactants_eV": {"rev-vdW-DF2": 0.39, "r²SCAN+rVV10": 0.37, "optB88-vdW": 0.37, "RPBE": 0.4, "range": "0.03 eV, 8% of their mean size (0.02 eV without RPBE)"}, "reaction_energy_eV": {"rev-vdW-DF2": -0.17, "r²SCAN+rVV10": -0.22, "optB88-vdW": -0.22, "RPBE": -0.16, "range": "0.06 eV, 31% of their mean size (0.05 eV without RPBE)", "signs": "agree"}, "rates": {"about": "By transition-state theory, at kT/h over the highest in free energy of the top and the two sides, with no tunnelling, diffusion or count of equivalent paths. Where two fragments meet, a constant is per site, and is to be multiplied by both coverages. The adsorbate's atoms vibrate harmonically on a rigid slab, with imaginary modes and those under 50 cm⁻¹ raised to that, which understates the entropy of what is loosely bound.", "°C": [200, 300, 400], "forward": {"rev-vdW-DF2_zero_point_change_to_the_top_eV": -0.01, "rev-vdW-DF2_prefactor_over_the_top_at_300_°C_per_s": "2.1e+12", "log10_rate_constant_per_s": {"rev-vdW-DF2": [8.3, 9.0, 9.5], "r²SCAN+rVV10": [8.5, 9.1, 9.6], "optB88-vdW": [8.5, 9.2, 9.6], "RPBE": [8.1, 8.9, 9.4], "range": [0.4, 0.3, 0.2], "range_without_RPBE": [0.2, 0.2, 0.1]}}, "backward": {"rev-vdW-DF2_zero_point_change_to_the_top_eV": 0.0, "rev-vdW-DF2_prefactor_over_the_top_at_300_°C_per_s": "1.9e+12", "log10_rate_constant_per_s": {"rev-vdW-DF2": [6.4, 7.4, 8.1], "r²SCAN+rVV10": [6.0, 7.1, 7.8], "optB88-vdW": [6.0, 7.1, 7.9], "RPBE": [6.3, 7.3, 8.1], "range": [0.4, 0.3, 0.3], "range_without_RPBE": [0.4, 0.3, 0.3]}}}, "in_rev-vdW-DF2": {"apart": {"SiI*": "Si to 3 Si and 2 Ti", "I*": "I to 1 Si and 1 Ti", "Si*": "Si to 3 Si and 2 Ti"}, "along_the_path": {"before": {"eV_against_the_top_on_the_structures_mesh": -0.12, "parting_Si1–I2_Å": 2.48, "bonded": "Si to 2 Si and 2 Ti"}, "top": {"eV_against_the_top_on_the_structures_mesh": 0.0, "parting_Si1–I2_Å": 2.59, "bonded": "Si to 2 Si and 2 Ti"}, "after": {"eV_against_the_top_on_the_structures_mesh": -0.31, "parting_Si1–I2_Å": 3.7, "bonded": "Si to 2 Si and 2 Ti; I to 1 Si and 1 Ti"}}, "at_the_top": {"bonds_to_the_slab_Å": {"Si1–Si(s)": [2.29, 2.36], "Si1–Ti(s)": [2.63, 2.95]}, "own_bonds_Å": {"Si1–I2": 2.59}, "bader_charge_e": -0.39, "bader_charges_e": {"Si1": -0.03, "I2": -0.37}, "work_function_eV": {"clean": 4.68, "with_it": 4.76}, "d_band_centre_of_the_bonded_atoms_when_clean_eV": 1.08, "largest_move_of_a_slab_atom_Å": 0.26, "wavenumbers_cm-1": "26i 33 80 141 299 328", "structure_Å": "Si1 0.00 0.00 0.70; I2 1.50 -0.96 2.58; Ti(s) -0.53 -0.72 -1.78; Ti(s) -0.66 2.37 -0.93; Si(s) 1.46 1.04 -0.73; Si(s) -2.22 0.56 0.14"}}, "notes_on_the_results": {"doubts": ["Si* moves an atom of the slab by 0.77 Å, so it doesn't simply lie on the face as that was cut."]}, "run_times": ["a search for a fragment's poses with the learned potential PET-MAD (74 atoms): 121 s on 16 vCPUs (AMD EPYC).", "a search for a step's saddles with the learned potential PET-MAD (74 atoms): 360 s on 16 vCPUs (AMD EPYC).", "rev-vdW-DF2 search for a saddle and its ends in our DFT code, with the learned potential PET-MAD choosing the steps, 2 runs (74 atoms): 409 to 1,187 s each on 16 vCPUs (AMD EPYC).", "rev-vdW-DF2 relaxation of a slab in our DFT code (72 atoms): 25 s on 16 vCPUs (AMD EPYC).", "rev-vdW-DF2 single point on a slab in our DFT code, with a search for lower electronic states, 3 runs (72 to 74 atoms): 15 to 240 s each on 16 vCPUs (AMD EPYC).", "r²SCAN+rVV10 single point on a slab in our DFT code, with a search for lower electronic states, 2 runs (72 to 74 atoms): 68 to 139 s each on 16 vCPUs (AMD EPYC).", "optB88-vdW single point on a slab in our DFT code, with a search for lower electronic states, 2 runs (72 to 74 atoms): 23 to 48 s each on 16 vCPUs (AMD EPYC).", "RPBE single point on a slab in our DFT code, with a search for lower electronic states, 2 runs (72 to 74 atoms): 31 to 37 s each on 16 vCPUs (AMD EPYC).", "searches for saddles and their ends with a learned potential, and not DFT (74 atoms): 18 s on one shared H100.", "rev-vdW-DF2 force constants of an adsorbate by finite differences in our DFT code (74 atoms): 142 s on 16 vCPUs (AMD EPYC)."]}